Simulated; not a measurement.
{"formula": "MgCo2In5", "space_group": "P4_2/m", "property": "relaxed structure and formation energy", "method": {"name": "r²SCAN", "program": "dft", "known_error": "On magnetic metals in our tests, it missed measured formation enthalpies by 0.08 eV per atom and volumes by 2% on average. Its competing phases and elements may have used any of our builds. Put on one zero, their energies agreed within 0.13 meV per atom in nine of ten, but about one magnetic run in fifty ended in another state."}, "notes": ["A learned potential took the relaxation's first steps, and DFT finished it. No distortion of lower symmetry was looked for, except any that an order of spins or orbitals brings, so the crystal may be unstable against one.", "The hull is built from a list of measured and predicted phases of these elements, in the same method. Most of those were relaxed by a learned potential and then loosely by DFT, which in a few left the potential's cell as it was.", "In our tests the cohesive energies of 22 transition metals missed by 0.4 eV per atom on average, and a compound carries its elements' errors in proportion.", "The states at the Fermi level are averaged over about 0.1 eV.", "A label such as In1 counts that element's sites, in the structure's order.", "The formation energy is relative to hcp Mg, ferromagnetic fcc Co (lower in r²SCAN than its usual form) and tetragonal In.", "Our list of phases has no other structure of this formula, so none was compared.", "r²SCAN puts the magnetic metals Cr, Fe and Co too low in energy beside many of their compounds, so one that has been made can seem unstable, most of all where that element is among its competing phases. In our tests, the formation energies of CoSb, Co₂P, Zr₂Co, HfCo₂, FeGe, FeSi and Cr₃Si lay about 0.1 to 0.2 eV per atom above measured ones, but those of Pt's alloys with Cr or Fe (CrPt₃, FePt, FePt₃ and Fe₃Pt) lay about as far below.", "r²SCAN can give a metal moments that are too large, or that the real one lacks, and can choose the wrong order."], "structure": {"cell": {"a": 6.846, "c": 6.865}, "sites": [["Mg", "2a", 0, 0, 0], ["Co", "4j", 0.1527, 0.3558, 0], ["In", "2b", 0.5, 0.5, 0], ["In", "8k", 0.1481, 0.665, 0.2423]], "relaxed_in": "r²SCAN", "before_relaxation": {"source": "a guess, made by putting other elements into another crystal's structure, and relaxing or resizing it with learned potentials", "space_group": "P4_2/m", "cell": {"a": 6.831, "c": 6.859}, "sites": [["Mg", "2a", 0, 0, 0], ["Co", "4j", 0.1513, 0.3548, 0], ["In", "2b", 0.5, 0.5, 0], ["In", "8k", 0.1492, 0.664, 0.2435]]}}, "values": {"formation_energy_eV_per_atom": -0.057, "energy_above_hull_meV_per_atom": 0, "cohesive_energy_eV_per_atom": 2.95, "band_gap_eV": 0.0, "states_at_fermi_level_per_eV_per_atom": 0.12, "unenhanced_sommerfeld_coefficient_mJ_per_K2_per_mol_of_atoms": 0.28, "density_g_per_cm3": 7.39, "volume_Å3_per_atom": 20.11, "magnetic_order": "ferromagnetic", "kind_of_order_is_decided_in_this_method": true, "net_moment_μB_per_formula_unit": 1.0, "dimensions_of_bonding": 3, "is_polar": false, "nearest_neighbours_Å": {"Co–In": 2.57, "Mg–Co": 2.65}, "neighbours": {"Mg": "2 Co at 2.65 Å (180° apart), 8 In (4 at 3.01 and 4 at 3.07 Å) and 2 Mg at 3.43 Å [distorted cuboctahedron]", "Co": "7 In at 2.57 to 2.69 Å, 1 Mg at 2.65 Å and 1 Co at 2.88 Å", "In1": "2 Co at 2.57 Å (180° apart) and 8 In (4 at 3.14 and 4 at 3.19 Å)", "In2": "3 Co (1 at 2.59, 1 at 2.65 and 1 at 2.69 Å), 2 Mg at 3.01 and 3.07 Å and 4 In at 3.04 to 3.33 Å"}, "lowest_mixture_of_other_formulas": [{"formula": "Mg2In5", "space_group": "P4/mbm", "share_of_atoms": 0.438, "formation_energy_eV_per_atom": -0.096, "structure_is_by_analogy": true}, {"formula": "CoIn3", "space_group": "P4_2/mnm", "share_of_atoms": 0.417, "formation_energy_eV_per_atom": -0.011, "structure_is_from": "the Materials Project"}, {"formula": "Co", "share_of_atoms": 0.146}], "energy_above_that_mixture_meV_per_atom": -10}, "notes_on_the_results": {"notes": ["The relaxed crystal is itself among the listed phases, one built by analogy with a form of Co₂ZnIn₅.", "Its electrons could fill whole bands, but these overlap the next by at least 1.07 eV."]}, "run_times": {"relaxation_and_ground_state": ["The learned potential PET-OMat, first guess at the structure, which DFT may not use (16 atoms): 10 s on 4 vCPUs (AMD EPYC).", "r²SCAN single point, 2 runs (16 atoms): 17 s (128 k-points, light settings) and 19 s (36 k-points, spin-polarised) on 4 vCPUs (AMD EPYC).", "r²SCAN single point, 13 runs (spin-polarised): from 10 s (16 atoms, 128 k-points, light settings) to 4.3 min (64 atoms, 128 k-points) on 16 vCPUs (AMD EPYC), summing to 10 min.", "r²SCAN relaxation (16 atoms, 128 k-points, spin-polarised, 5 steps): 27 s on 16 vCPUs (AMD EPYC).", "r²SCAN single point, 2 runs (16 atoms, 128 k-points, spin-polarised, light settings): 39 s to 2.4 min each on 16 vCPUs (AMD EPYC).", "r²SCAN single point with band energies, 2 runs (16 atoms, 512 k-points, spin-polarised): 45 s (bands at 32 k-points) and 80 s (bands at 117 k-points) on 16 vCPUs (AMD EPYC).", "Together these used 4.3 vCPU-hours."]}}